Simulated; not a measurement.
{"material": "VIr₃ on 6H-SiC(000-1)", "family": "contacts to silicon carbide", "design": {"semiconductor": "6H-SiC", "face": "(000-1)", "contact": "VIr3"}, "name": "VIr₃ on 6H-SiC(000-1)", "semiconductor": "6H-SiC", "semiconductor_face": "(000-1)", "contact": "VIr3", "contact_structure": "relaxed from COD 1538096", "contact_space_group": "Pm-3m", "spin": "none, so any magnetic order is left out", "terminating_element": null, "segregated_element": null, "method": "Periodic cells of alternating semiconductor and contact, each with two interfaces and its own orientation of the contact, which takes the strain. The learned potential PET-MAD chose each cell's endings and arrangement. Our DFT code then relaxed all but the semiconductor's middle in r²SCAN (PAW, 480 eV). A barrier joins r²SCAN's Fermi level to the bulk's HSE06 band edges through the electrostatic potential in that middle, with spin–orbit coupling in the valence edge. It is the named face's, and the interface energy is the mean of that face's and the opposite one's. The interface energy is against the bulk semiconductor and the strained contact, whose strain energy is the learned potential's, at the chemical potentials given, and against the pure element for any added atoms. A relaxation has settled once its forces are under 0.12 eV/Å and the next step promises under 0.03 eV, or once they are under 0.35 eV/Å and two steps have gained under 0.03 eV.", "check_against_measurements": {"summary": "This method failed its comparison with measurements on such contacts. Against 8 published barriers of cleanly laid or reacted contacts on bare 6H-SiC, it was 0.39 eV off (root mean square), and 0.18 eV too high on average. Seven more, on oxygen-covered 3C-SiC, were 0.71 eV too low. Over all 15, the difference between two contacts was 0.51 eV off, which is worse than the 0.41 eV of predicting none, and had the right sign in only 12 of 23 pairs that differ by 0.2 eV or more. Most compounds, and interface energies, are unchecked. The calculated gaps are 0.11 to 0.14 eV under the measured ones in Hara's thesis (Kyoto University). So these values are this method's, and aren't known to be a real contact's.", "properties": {}}, "notes": ["on this polar face the barrier is rough, as the potential's slope in the semiconductor's middle is followed in a straight line to the face", "every interface is clean and at 0 K; the search lets the outer 3 to 4 Å of each crystal mix, which for a reactive metal can take up most or all of the contact, as that may be only 11 Å thick", "the search is short and can miss the lowest arrangement, and the barriers have no image lowering or band bending", "the k-mesh is shifted to leave out the zone's centre, so states at a band's very edge aren't sampled; a negative barrier means that the Fermi level lies in the band, and its size is rough", "VASP supplied the band edges' small steps from the k-mesh to the true extrema, and the spin–orbit shift", "the search could add or remove outer atoms, so the element that meets the contact needn't be the one that usually ends this face"], "caution": "Some of these results are doubtful; see the notes after them.", "electron_barrier_eV": 1.62, "hole_barrier_eV": 1.29, "hse06_band_gap_eV": 2.91, "interface_energy_J_per_m2": 1.13, "values_are": "means over the cells", "cells_without_a_result": 0, "barrier_standard_error_eV": 0.27, "barrier_standard_error_is": "from the 0.27 eV by which such a contact's cells usually scatter", "chemical_potentials_against_the_elements_eV": {"Si": -0.36, "C": -0.36, "V": -1.07, "Ir": -0.36}, "cells": [{"contact_face": "(111)", "contact_strains_percent": [-1.1, -1.1], "area_angstrom2": 24.6, "formula": "C24Ir17Si28V6", "electron_barrier_eV": 1.62, "hole_barrier_eV": 1.29, "interface_energy_J_per_m2": 1.13, "rough_electron_barrier_at_the_opposite_face_eV": 1.09, "k_mesh": [6, 6, 1], "largest_force_eV_per_angstrom": 0.168, "relaxation_settled": true, "thickest_mixed_layer_angstrom": 2.1, "contact_atoms": 23, "contact_atoms_over_3.6_angstrom_from_the_semiconductors": 8, "structure_from_the_learned_potential": {"lattice_angstrom": [[4.615, 2.664, 0.0], [-4.615, 2.664, 0.0], [-1.366, 1.079, 35.547]], "species": ["V", "Ir", "Ir", "Ir", "Si", "Ir", "Ir", "V", "Si", "Si", "Si", "C", "C", "C", "Si", "Si", "Si", "C", "C", "C", "Si", "Si", "Si", "C", "C", "C", "Si", "Si", "Si", "C", "C", "C", "Si", "Si", "Si", "C", "C", "C", "Si", "Si", "Si", "C", "C", "C", "Si", "Si", "Si", "C", "C", "C", "Si", "Si", "Si", "C", "C", "C", "Si", "Si", "Ir", "Ir", "Ir", "V", "Si", "Ir", "Ir", "Ir", "V", "V", "Ir", "Ir", "Ir", "V", "Ir", "Ir", "Ir"], "cartesian_positions_angstrom": [[0.003, 3.869, -14.981], [2.222, 2.544, -14.946], [-2.347, 2.549, -14.956], [-0.045, 1.17, -14.753], [-0.893, 2.363, -12.798], [-0.986, 4.786, -12.747], [1.564, 3.887, -12.714], [1.282, 1.108, -12.515], [-1.463, 4.48, -10.423], [1.525, 4.36, -10.415], [-0.042, 1.808, -10.374], [-3.066, 3.549, -9.9], [-1.532, 0.892, -9.71], [-0.004, 3.546, -9.694], [-3.077, 3.557, -7.921], [3.078, 3.555, -7.85], [-0.003, 3.553, -7.842], [1.54, 2.653, -7.251], [-4.602, 2.673, -7.252], [-1.552, 2.671, -7.249], [-1.545, 2.67, -5.352], [0.008, 0.006, -5.354], [1.54, 2.658, -5.353], [1.539, 0.89, -4.713], [-1.537, 0.889, -4.725], [0.001, 3.554, -4.726], [1.538, 0.888, -2.831], [-1.538, 0.888, -2.831], [0.0, 3.553, -2.831], [0.0, 1.776, -2.204], [1.538, 4.441, -2.204], [-1.538, 4.441, -2.204], [0.0, 1.776, -0.317], [1.538, 4.441, -0.317], [-1.538, 4.441, -0.317], [-1.538, 2.664, 0.307], [0.0, 0.0, 0.307], [1.538, 2.664, 0.307], [-1.538, 2.664, 2.2], [0.0, 0.0, 2.2], [1.538, 2.664, 2.2], [0.0, 1.776, 2.831], [1.538, 4.441, 2.831], [-1.538, 4.441, 2.831], [0.004, 1.771, 4.721], [1.539, 4.442, 4.724], [-1.542, 4.437, 4.721], [1.539, 0.886, 5.377], [-1.535, 0.886, 5.337], [-0.003, 3.55, 5.332], [0.024, 3.53, 7.215], [3.052, 3.53, 7.221], [1.538, 0.912, 7.295], [1.536, 2.684, 7.858], [4.591, 2.646, 7.847], [-1.514, 2.652, 7.852], [-0.012, 4.975, 9.686], [-1.513, 2.328, 9.694], [1.544, 3.262, 10.025], [-0.469, 1.071, 11.473], [-1.021, 3.732, 11.54], [-3.056, 2.206, 11.958], [1.544, 2.204, 12.085], [0.87, 3.631, 13.938], [-1.444, 2.33, 13.917], [0.809, 0.96, 14.056], [3.237, 2.308, 14.099], [0.084, 2.273, 16.245], [0.086, 4.921, 16.242], [2.41, 3.619, 16.168], [-2.215, 3.609, 16.184], [-3.008, 2.273, 18.485], [1.607, 2.276, 18.362], [-0.713, 3.585, 18.437], [-0.707, 0.945, 18.438]]}, "structure_relaxed_in_r2scan": {"lattice_angstrom": [[4.615, 2.664, 0.0], [-4.615, 2.664, 0.0], [-1.511, 1.193, 35.488]], "species": ["V", "Ir", "Ir", "Ir", "Si", "Ir", "Ir", "V", "Si", "Si", "Si", "C", "C", "C", "Si", "Si", "Si", "C", "C", "C", "Si", "Si", "Si", "C", "C", "C", "Si", "Si", "Si", "C", "C", "C", "Si", "Si", "Si", "C", "C", "C", "Si", "Si", "Si", "C", "C", "C", "Si", "Si", "Si", "C", "C", "C", "Si", "Si", "Si", "C", "C", "C", "Si", "Si", "Ir", "Ir", "Ir", "V", "Si", "Ir", "Ir", "Ir", "V", "V", "Ir", "Ir", "Ir", "V", "Ir", "Ir", "Ir"], "cartesian_positions_angstrom": [[0.113, 3.755, -14.902], [2.312, 2.432, -14.924], [-2.28, 2.43, -14.932], [0.038, 1.066, -14.743], [-0.882, 2.288, -12.794], [-0.887, 4.736, -12.744], [1.616, 3.752, -12.703], [1.361, 1.102, -12.415], [-1.475, 4.509, -10.429], [1.503, 4.361, -10.427], [-0.061, 1.823, -10.365], [-3.08, 3.56, -9.908], [-1.55, 0.914, -9.704], [-0.027, 3.56, -9.695], [-3.086, 3.564, -7.918], [3.067, 3.567, -7.849], [-0.015, 3.562, -7.844], [1.529, 2.662, -7.252], [-4.613, 2.682, -7.251], [-1.562, 2.681, -7.244], [-1.552, 2.674, -5.35], [0.002, 0.01, -5.352], [1.534, 2.661, -5.353], [1.534, 0.893, -4.713], [-1.543, 0.892, -4.727], [-0.004, 3.557, -4.727], [1.538, 0.888, -2.831], [-1.538, 0.888, -2.831], [0.0, 3.553, -2.831], [0.0, 1.776, -2.204], [1.538, 4.441, -2.204], [-1.538, 4.441, -2.204], [0.0, 1.776, -0.317], [1.538, 4.441, -0.317], [-1.538, 4.441, -0.317], [-1.538, 2.664, 0.307], [0.0, 0.0, 0.307], [1.538, 2.664, 0.307], [-1.538, 2.664, 2.2], [0.0, 0.0, 2.2], [1.538, 2.664, 2.2], [0.0, 1.776, 2.831], [1.538, 4.441, 2.831], [-1.538, 4.441, 2.831], [0.01, 1.773, 4.721], [1.546, 4.442, 4.723], [-1.537, 4.439, 4.721], [1.545, 0.885, 5.377], [-1.525, 0.888, 5.335], [0.002, 3.552, 5.327], [0.036, 3.533, 7.204], [3.066, 3.528, 7.222], [1.549, 0.905, 7.295], [1.547, 2.687, 7.849], [4.604, 2.64, 7.858], [-1.498, 2.652, 7.85], [-0.027, 4.952, 9.69], [-1.442, 2.364, 9.682], [1.622, 3.262, 9.966], [-0.509, 1.048, 11.461], [-1.008, 3.71, 11.582], [-3.065, 2.221, 11.92], [1.522, 2.213, 12.029], [0.804, 3.624, 13.902], [-1.506, 2.324, 13.914], [0.758, 0.96, 14.008], [3.165, 2.296, 14.069], [0.036, 2.278, 16.235], [0.026, 4.931, 16.191], [2.346, 3.62, 16.151], [-2.276, 3.614, 16.157], [-3.053, 2.278, 18.474], [1.554, 2.269, 18.342], [-0.749, 3.591, 18.391], [-0.755, 0.945, 18.41]]}}], "notes_on_the_results": {"notes": ["the chemical potentials given are in the middle of the range that the two crystals allow; the search could add or remove atoms at those, as if from a reservoir, and the interface energy includes what that gained; had the two crystals been their only source, with pure elements left over, the same cells would give about 1.7 J/m², or less if those elements reacted in turn", "in its cell the two crystals have mixed, so the interface isn't abrupt: the barrier there is that of the mixed layer found, and not of the contact's own crystal and face, and the interface energy includes the heat of that reaction, as far as this thin cell and short search let it go"]}, "run_times": ["structure search with the learned potential PET-MAD, 2 runs (75 to 127 atoms): 310 to 524 s each on 16 vCPUs (Intel Xeon).", "r²SCAN relaxation in our DFT code (75 atoms): 152 s on 16 vCPUs (AMD EPYC).", "r²SCAN single point in our DFT code (75 atoms): 299 s on 16 vCPUs (Intel Xeon)."]}